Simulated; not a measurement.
{"series": "Loss of NCMe from MCl3(NCMe) as a neutral molecule, in the gas", "what_changes": "the central atom, M", "about": "These values are gathered from the members' own records, and the series may have further members that aren't given here. A pair of members is compared in the methods that have both. The methods disagree on it if two put it in opposite orders, each by more than any stated margin, and it's otherwise too close to tell if one is within that margin. Signs are counted likewise. A percentage is null where the mean size is within the margin. Agreement between methods doesn't show that they're right.", "quantities": [{"quantity": "the reaction's enthalpy at 298 K, in kJ/mol", "methods_and_checks": ["Single points, in Gaussian bases, on PBE0-D3(BJ) structures, with shared vibrational and spin–orbit terms. CCSD(T) is in a triple-zeta basis, with MP2's correction to quadruple zeta. A member may never have been made. The check that follows covers only the members that are marked as within it. On 25 measured binding enthalpies of neutral ligands (mostly CO on transition metals, and amines and ethers on group 13), ωB97M-V is off by a mean of 13 kJ/mol (12%), and misses the marks that were set beforehand."], "members": [{"member": "ScCl3(NCMe)", "ωB97M-V": 130.6, "PBE0-D3(BJ)": 130.8, "r²SCAN-D4": 132.2, "ωB97M(2)": 135.4, "CCSD(T)": 140.0}, {"member": "YCl3(NCMe)", "ωB97M-V": 127.2, "PBE0-D3(BJ)": 126.5, "r²SCAN-D4": 127.9, "ωB97M(2)": 129.4, "CCSD(T)": 129.5}, {"member": "LaCl3(NCMe)", "ωB97M-V": 105.3, "PBE0-D3(BJ)": 103.8, "r²SCAN-D4": 101.5, "ωB97M(2)": 108.4, "CCSD(T)": 108.2}, {"member": "BCl3(NCMe)", "note": "It's within the check. ", "ωB97M-V": 30.2, "PBE0-D3(BJ)": 39.6, "r²SCAN-D4": 35.0, "ωB97M(2)": 30.4, "CCSD(T)": 28.4}, {"member": "AlCl3(NCMe)", "note": "It's within the check. ", "ωB97M-V": 116.8, "PBE0-D3(BJ)": 121.1, "r²SCAN-D4": 122.8, "ωB97M(2)": 117.3, "CCSD(T)": 115.8}, {"member": "GaCl3(NCMe)", "note": "It's within the check. ", "ωB97M-V": 84.5, "PBE0-D3(BJ)": 85.4, "r²SCAN-D4": 87.9, "ωB97M(2)": 86.8, "CCSD(T)": 85.7}, {"member": "InCl3(NCMe)", "note": "It's within the check. ", "ωB97M-V": 87.7, "PBE0-D3(BJ)": 85.2, "r²SCAN-D4": 88.6, "ωB97M(2)": 89.8, "CCSD(T)": 87.5}, {"member": "SbCl3(NCMe)", "note": "In the lowest form found, NCMe is only loosely held, over 1.3 times the sum of the covalent radii from the centre.", "ωB97M-V": 30.0, "PBE0-D3(BJ)": 30.0, "r²SCAN-D4": 28.8, "ωB97M(2)": 27.9, "CCSD(T)": 28.2}], "agreement": {"margin": 4.0, "all methods": {"on_each_member's_sign": {"agree": 8, "disagree": 0}, "on_each_pair's_order": {"agree": 25, "disagree": 0, "too_close_to_tell": 3}}, "PBE0-D3(BJ) against ωB97M-V": {"on_each_member's_sign": {"agree": 8, "disagree": 0}, "on_each_pair's_order": {"agree": 25, "disagree": 0, "too_close_to_tell": 3}, "mean_difference": 1.26, "mean_absolute_difference_as_percent_of_the_mean_size": 2.7, "mean_absolute_difference_in_changes_between_members_as_percent_of_their_mean_size": 9.0}, "r²SCAN-D4 against ωB97M-V": {"on_each_member's_sign": {"agree": 8, "disagree": 0}, "on_each_pair's_order": {"agree": 25, "disagree": 0, "too_close_to_tell": 3}, "mean_difference": 1.55, "mean_absolute_difference_as_percent_of_the_mean_size": 3.1, "mean_absolute_difference_in_changes_between_members_as_percent_of_their_mean_size": 8.2}, "ωB97M(2) against ωB97M-V": {"on_each_member's_sign": {"agree": 8, "disagree": 0}, "on_each_pair's_order": {"agree": 25, "disagree": 0, "too_close_to_tell": 3}, "mean_difference": 1.64, "mean_absolute_difference_as_percent_of_the_mean_size": 2.4, "mean_absolute_difference_in_changes_between_members_as_percent_of_their_mean_size": 5.2}, "CCSD(T) against ωB97M-V": {"on_each_member's_sign": {"agree": 8, "disagree": 0}, "on_each_pair's_order": {"agree": 25, "disagree": 0, "too_close_to_tell": 3}, "mean_difference": 1.38, "mean_absolute_difference_as_percent_of_the_mean_size": 2.9, "mean_absolute_difference_in_changes_between_members_as_percent_of_their_mean_size": 8.7}}}, {"quantity": "the length of the bond that breaks, in Å", "methods_and_checks": ["Relaxed in PBE0-D3(BJ), in the DFT code. On 33 measured gas-phase bond lengths, PBE0-D3(BJ) is off by a mean of 0.009 Å (0.5%), and passes the marks that were set beforehand."], "members": [{"member": "ScCl3(NCMe)", "PBE0-D3(BJ)": 2.229}, {"member": "YCl3(NCMe)", "PBE0-D3(BJ)": 2.401}, {"member": "LaCl3(NCMe)", "PBE0-D3(BJ)": 2.624}, {"member": "BCl3(NCMe)", "PBE0-D3(BJ)": 1.577}, {"member": "AlCl3(NCMe)", "PBE0-D3(BJ)": 1.969}, {"member": "GaCl3(NCMe)", "PBE0-D3(BJ)": 2.064}, {"member": "InCl3(NCMe)", "PBE0-D3(BJ)": 2.289}]}]}